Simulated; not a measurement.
{"formula": "BaSO4", "space_group": "Pnma", "property": "point defect", "of": {"defect": "Na on Ba's site"}, "method": {"name": "HSE06 supercell at one k-point, with the atoms held where r²SCAN left them after a search in PBEsol, and corrected for its size", "program": "VASP 6.6.1, with our DFT code for the band gap and the permittivities, and pydefect 0.10.1 for the correction", "known_error": "Only two deep acceptors' levels were checked, which were 0.06 and 0.13 eV deeper than measured; it binds localised holes less deeply than our study in r²SCAN, by up to 2 eV in the widest gaps."}, "notes": ["Charges from +1 to −1 were calculated, in a supercell of 96 atoms whose images lie 11.4 Å apart. There, at one mean-value k-point, away from Γ, VASP relaxed eight defect structures with PBEsol, and then, with r²SCAN, the best at each charge that the defect held. A relaxation stops, often at its first step in the second functional, once it is predicted to gain under 4 meV more in the first or 8 meV in the second, and that gain is counted. One that runs out of steps may have up to 50 meV left. The size correction (after Kumagai and Oba) uses a static permittivity of 8.5 to 16.0 by axis.", "Only the nearest neighbours are listed, so longer bonds may be left out.", "The remaining notes are on the crystal's structure and ground state.", "The gap in r²SCAN is typically 20 to 30% too narrow, by our tests."], "caution": "Some of these results are doubtful; see the notes after them.", "values": {"host_band_gap_eV": 8.12, "stable_charges": [0, -1], "further_charges_may_be_stable": true, "transition_levels": [{"charges": "0/-1", "above_valence_band_eV": 0.66, "below_conduction_band_eV": 7.46}]}, "structure": {"cell": {"a": 8.905, "b": 5.454, "c": 7.177}, "sites": [["Ba", "4c", 0.1845, 0.25, 0.1578], ["S", "4c", 0.0635, 0.25, 0.6906], ["O", "4c", 0.1851, 0.25, 0.5502], ["O", "4c", 0.4135, 0.25, 0.8941], ["O", "8d", 0.0807, 0.0291, 0.8115]], "relaxed_in": "r²SCAN", "starting_structure": "a measured one from the Crystallography Open Database"}, "ground_state": {"method": "r²SCAN", "program": "our DFT code", "energy_above_hull_meV_per_atom": 0, "magnetic_order": "none"}, "notes_on_the_results": {"notes": ["VASP then ran HSE06 on two of the defect's structures and on the perfect cell, with the atoms held. Those are the states that were stable in r²SCAN or might become so, and the hybrid hasn't tested any other charge. The valence-band top is the perfect cell's highest level, moved by r²SCAN's step from its k-point to the true top, and the gap of 8.1 eV is HSE06's by our DFT code.", "As the Fermi level rises through the gap, the defect's charge goes from 0 to −1. (0/−1) lies 0.66 eV above the valence-band top and 7.46 eV below the conduction-band bottom. No positive state was found to be stable in the gap (but no starting structure put a second hole into the first one's distortion).", "Counting from the valence-band top, the study from r²SCAN's energies, in the same gap, has (0/−1) at 1.69 eV. That study's energy at a charge of 0 isn't plain r²SCAN's, whose self-interaction tends to spread a carrier. The trapped hole's energy is taken from its orbital, as calculated in the same structure without that carrier.", "At a charge of −1, it has 10 O at 2.49 to 3.43 Å, where Ba had 12 O at 2.78 to 3.33 Å (of which 2 O are now 3.18 Å away), and lies 0.3 Å off the site. At a charge of 0, with one unpaired electron and 86% of the atoms' spin on two O, it has 7 O at 2.34 to 3.31 Å, where Ba had 12 O at 2.78 to 3.33 Å (of which 5 O are now 3.08 to 3.47 Å away), and lies 0.5 Å off the site.", "With self-interaction taken out, the study in r²SCAN traps a hole 1.69 eV from the valence-band top, at a charge of 0. Methods can differ by half an eV or more on such a carrier, even on one structure.", "HSE06 often makes so wide a gap too narrow, by a few tenths of an eV or, in the widest, by over 2 eV, so levels may lie further from one edge or both than is given, and one just inside the true gap may be missed.", "The remaining notes are on the crystal's structure and ground state.", "Learned potentials relaxed some other structures of this formula and put them higher, and DFT didn't calculate them, so one may still be lower."]}, "run_times": {"this_property": ["Our DFT code, r²SCAN single point (24 atoms, 36 k-points): 12 s on 4 vCPUs (AMD EPYC).", "Our DFT code, HSE06 single point with band energies (24 atoms, 16 k-points, bands at 2 k-points): 74 s on 16 vCPUs (AMD EPYC).", "Our DFT code, r²SCAN single point with band energies (24 atoms, 64 k-points, bands at 4 k-points): 21 s on 4 vCPUs (AMD EPYC).", "Our DFT code, r²SCAN DFPT Γ-point phonons, permittivity and Born charges with their ground state (24 atoms, 36 k-points, further k-points of its own for the field's response): 50 s on 16 vCPUs (AMD EPYC).", "pydefect, finite-size charge corrections, 19 runs: 2 to 3 s each on 4 vCPUs, summing to 42 s.", "Its runs, timed or not, include those on the perfect crystal, and the semilocal search for the defect's structures."]}}